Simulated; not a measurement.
{"formula": "Sc5ZrIr4", "space_group": "P4/mmm", "property": "Bader charges", "method": {"name": "r²SCAN, with Bader's analysis of the density", "program": "our DFT code", "known_error": "In our tests on over 100 crystals, our DFT code's and VASP's mean charges of an element differed by 0.01 e in the median, and by about 0.3 e at most, in perchlorates, where our DFT code's match a calculation with all the electrons."}, "notes": ["Sites are numbered by element in the order of the structure's list, and are given only where an element's atoms differ by 0.05 e or more.", "A Bader charge is not an oxidation state: in a salt it's usually smaller, and in an alloy it also counts how the atoms share the space.", "Our own script averages the atoms' charges, and gives any maximum of the density on a bond between two like atoms of a non-metal or metalloid to those atoms.", "Electrons between the atoms, as in an electride, count as an atom's unless the density has a maximum there.", "The values leave out spin–orbit coupling."], "values": {"mean_charges_e": {"Sc": 1.55, "Zr": -0.65, "Ir": -1.77}, "charges_of_unlike_sites_e": {"Sc1": 1.63, "Sc2": 1.63, "Sc3": 1.42, "Ir1": -1.65, "Ir2": -1.89}, "mean_basin_volumes_Å3": {"Sc": 10.3, "Zr": 29.3, "Ir": 24.8}}, "structure": {"cell": {"a": 3.197, "c": 17.599}, "sites": [["Sc", "1a", 0, 0, 0], ["Sc", "2g", 0, 0, 0.1846], ["Sc", "2g", 0, 0, 0.3683], ["Zr", "1d", 0.5, 0.5, 0.5], ["Ir", "2h", 0.5, 0.5, 0.0924], ["Ir", "2h", 0.5, 0.5, 0.2776]], "relaxed_in": "r²SCAN", "starting_structure": "a calculated one from the Alexandria database"}, "ground_state": {"method": "r²SCAN", "program": "our DFT code", "energy_above_hull_meV_per_atom": 68, "magnetic_order": "none"}, "run_times": {"this_property": ["Our DFT code, r²SCAN single point with Bader charges (10 atoms, 512 k-points): 26 s on 4 vCPUs (AMD EPYC)."]}}